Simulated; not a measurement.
{"formula": "Mo2N", "space_group": "Pmm2", "property": "Bader charges", "method": {"name": "r²SCAN, with Bader's analysis of the density", "program": "our DFT code", "known_error": "In our tests on over 100 crystals, our DFT code's and VASP's mean charges of an element differed by 0.01 e in the median, and by about 0.3 e at most, in perchlorates, where our DFT code's match a calculation with all the electrons."}, "notes": ["Sites are numbered by element in the order of the structure's list, and are given only where an element's atoms differ by 0.05 e or more.", "A Bader charge is not an oxidation state: in a salt it's usually smaller, and in an alloy it also counts how the atoms share the space.", "Our own script averages the atoms' charges, and gives any maximum of the density on a bond between two like atoms of a non-metal or metalloid to those atoms.", "Electrons between the atoms, as in an electride, count as an atom's unless the density has a maximum there."], "caution": "The crystal's structure or ground state is in some doubt; see the notes after the results.", "values": {"mean_charges_e": {"Mo": 0.75, "N": -1.49}, "charges_of_unlike_sites_e": {"Mo1": 0.55, "Mo2": 1.0, "Mo3": 0.98, "Mo4": 0.54, "Mo5": 0.96, "Mo6": 0.74, "Mo7": 0.72, "Mo8": 0.5}, "mean_basin_volumes_Å3": {"Mo": 13.5, "N": 8.9}}, "structure": {"cell": {"a": 5.78, "b": 8.379, "c": 5.933}, "sites": [["Mo", "2e", 0.2501, 0, 0], ["Mo", "2e", 0.2824, 0, 0.4957], ["Mo", "2f", 0.2478, 0.5, 0.5422], ["Mo", "2f", 0.2504, 0.5, 0.9948], ["Mo", "2g", 0, 0.2512, 0.2156], ["Mo", "2g", 0, 0.2557, 0.7661], ["Mo", "2h", 0.5, 0.2428, 0.2228], ["Mo", "2h", 0.5, 0.2485, 0.7617], ["N", "1a", 0, 0, 0.2529], ["N", "1a", 0, 0, 0.743], ["N", "1b", 0, 0.5, 0.2541], ["N", "1d", 0.5, 0.5, 0.2581], ["N", "4i", 0.2519, 0.2518, 0.4967]], "relaxed_in": "r²SCAN", "starting_structure": "a calculated one from the Open Quantum Materials Database"}, "ground_state": {"method": "r²SCAN", "program": "our DFT code", "energy_above_hull_meV_per_atom": 38, "magnetic_order": "none"}, "notes_on_the_results": {"notes": ["The remaining notes are on the crystal's structure and ground state.", "Another structure of this formula, one built by analogy with a form of Tc₂N, in space group P6_3/mmc, lies 19 meV per atom below the crystal."]}, "run_times": {"this_property": ["Our DFT code, r²SCAN single point with Bader charges (24 atoms, 288 k-points): 24 s on 16 vCPUs (AMD EPYC)."]}}